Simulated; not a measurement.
{"formula": "RuIBr2", "space_group": "Amm2", "property": "band gap", "method": {"name": "HSE06, without phonons or spin–orbit coupling, but for the values that name the coupling", "program": "dft", "known_error": "In our tests on 13 compounds of Ru, Rh or Os without moments, to which it gave under 2.3 eV, HSE06's gap was always wider than the measured one, by 0.35 eV on average."}, "notes": ["The change that spin–orbit coupling makes to the gap is from HSE06 made self-consistent with it.", "Coordinates of k are in the reciprocal axes of the conventional cell."], "caution": "The crystal's structure or ground state is in some doubt; see the notes after the results.", "values": {"band_gap_eV": 0.65, "gap_type": "direct", "valence_top_at": "zone-boundary point k = (0.5, 0, 0)", "conduction_bottom_at": "zone-boundary point k = (0.5, 0, 0)", "least_direct_gap_eV": 0.65, "band_gap_with_spin_orbit_eV": 0.77, "gap_type_with_spin_orbit": "indirect, but nearly direct", "least_direct_gap_with_spin_orbit_eV": 0.8}, "structure": {"cell": {"a": 5.93, "b": 11.784, "c": 6.662}, "sites": [["Ru", "4c", 0.2294, 0, 0], ["I", "4d", 0, 0.1637, 0.1722], ["Br", "2a", 0, 0, 0.6896], ["Br", "2b", 0.5, 0, 0.2942], ["Br", "4e", 0.5, 0.1449, 0.8461]], "relaxed_in": "r²SCAN+rVV10", "starting_structure": "a calculated one from the Open Quantum Materials Database"}, "ground_state": {"method": "r²SCAN+rVV10", "program": "dft", "energy_above_hull_meV_per_atom": 6, "band_gap_eV": 0.0, "band_gap_with_spin_orbit_eV": 0.0, "magnetic_order": "none"}, "notes_on_the_results": {"notes": ["The structure was relaxed as a metal's, since r²SCAN+rVV10 leaves it no gap.", "The remaining notes are on the crystal's structure and ground state.", "In our runs, under 1% of the halogen-rich crystals that began from a measured structure were metals without moments. So the real crystal may distort, split its valences or take moments, and have a gap, though HSE06 seldom opened one in such a metal's own structure.", "Spin–orbit coupling takes the ground state's density of states at the Fermi level from 0.34 to 0.00 per eV per atom."]}, "run_times": {"this_property": ["HSE06 single point with band energies, 6 runs (8 atoms): from 23 s (64 k-points, bands at 4 k-points) to 32 s (48 k-points, bands at 3 k-points) on 16 vCPUs (Intel Xeon), summing to 2.5 min.", "HSE06 single point, 3 runs (8 atoms): from 8 s (36 k-points) to 18 s (64 k-points) on 16 vCPUs (Intel Xeon), summing to 43 s.", "HSE06+SOC single point with band energies, 2 runs (8 atoms, 48 k-points): 3.1 min (bands at 3 k-points) and 4.1 min (bands at 4 k-points) on 16 vCPUs (Intel Xeon).", "Together these used 2.8 vCPU-hours."]}}